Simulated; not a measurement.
{"formula": "La2Mo2O7", "space_group": "I4_1/a", "property": "a calculation that gave no result", "of": {"calculation": "magnetocrystalline anisotropy", "settings": {"functional": "r2SCAN", "self-consistent": false}}, "method": {"name": "magnetocrystalline anisotropy, for the crystal as relaxed in r²SCAN+U (U = 2.7 eV on Mo)", "program": "dft"}, "notes": ["The remaining notes are on the crystal's structure and ground state.", "The gap in r²SCAN+U may be too narrow, but a U on Mo or W can also open a gap in a crystal that is really a metal.", "r²SCAN+U can choose the wrong magnetic order, or give one to a crystal that really has none.", "With a U, an order of the d orbitals can distort a crystal far more than it really does."], "structure": {"origin_choice": 2, "cell": {"a": 7.515, "c": 10.624}, "sites": [["La", "8c", 0, 0, 0], ["Mo", "8d", 0, 0, 0.5], ["O", "4a", 0, 0.25, 0.125], ["O", "8e", 0, 0.25, 0.4219], ["O", "16f", 0.204, 0.0441, 0.6319]], "relaxed_in": "r²SCAN+U (U = 2.7 eV on Mo)", "starting_structure": "a calculated one from the Alexandria database"}, "ground_state": {"method": "r²SCAN+U", "program": "dft", "energy_above_hull_meV_per_atom": 0, "magnetic_order": "ferromagnetic"}, "notes_on_the_results": {"notes": ["The anisotropy is not settled, since r²SCAN loses the gap that the crystal has in its ground state; and since the spins' response to spin–orbit coupling could not be solved in second variation. The finest k-mesh has 125 points, with a smearing of 0.1 eV.", "The remaining notes are on the crystal's structure and ground state.", "The crystal's relaxation began in space group Fd-3m with 22 atoms in the primitive cell, and didn't keep that symmetry.", "The gap depends on the magnetic order: on the k-points of the final runs in r²SCAN+U, an order with opposed spins at +16.7 meV per Mo has a gap about 0.3 eV wider than the given order's."]}, "run_times": {"this_calculation": ["r²SCAN single point with force-theorem magnetic anisotropy, stopped by an error (22 atoms, 4×4×4 k-mesh, spin-polarised): 41 s on 16 vCPUs (AMD EPYC).", "r²SCAN single point (22 atoms, 4×4×4 k-mesh, spin-polarised): 51 s on 4 vCPUs (AMD EPYC).", "r²SCAN single point (22 atoms, 5×5×5 k-mesh, spin-polarised): 25 s on 16 vCPUs (AMD EPYC).", "pymatgen, Ewald sums of magnetic dipoles: 1 s on 4 vCPUs (Intel Xeon).", "Together these used 21 vCPU-minutes."]}}